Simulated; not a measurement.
{"material": "amorphous SiO₂/largely crystalline HfO₂ with an oxide layer of 50% Li and 50% U", "family": "dipole layers between amorphous silica and largely crystalline hafnia", "design": {"dopant": "Li", "codopant": "U", "share": 50}, "added_cations_1e14_per_cm2": {"Li": 3.63, "U": 3.63}, "method": "Learned potentials made this structure. NEP89 quenched the two films, and PET-MAD relaxed them, and then, with every mass set to 25 u, melted the middle of the stack at 5000 K, held it at 3200 K for 4.5 ps, cooled it to 1400 K in 9 ps and then to 100 K, and relaxed it. r²SCAN at 500 eV (PAW, Γ point, dipole correction) then relaxed it for up to 12 steps, towards 0.12 eV/Å. Atoms tagged 0 stayed where the potentials put them, and those tagged 2 moved as one body. The undoped stacks' and crystalline oxides' values were calculated beforehand in the DFT code, with the same PAW files. A threshold shift is the vacuum step of a blank, which is the same stack with a layer of HfO₂, less this stack's.", "check_against_measurements": "This method missed its check: for six elements, differences between mean shifts were 0.32 V off, where 0.25 was allowed and predicting no change gives 0.44. That supports a large change's direction, and not its size. The other quantities are unchecked. No measured shift was compared for Li. No measured shift was compared for U.", "limits": "There is no silicon channel, gate metal or fixed charge, and the layer was put at the interface by hand. The potentials have no explicit long-range electrostatics. PET-MAD's energies favour large dipoles more than r²SCAN's do, so it probably exaggerates differences between layers. The slab's free faces can set its gap. The melt's height is fixed by an assumed volume for each oxide, which the added thickness mostly repeats.", "note": "This is one small glass. Its step scatters from glass to glass by 0.6 to 1.2 V, depending on the layer, so only the mean of many is a prediction. A state's shares are as the DFT code divides it among the atoms, and another division would give other shares.", "zero_of_the_shifts": "The blank only adds HfO₂ to HfO₂, which should shift nothing, yet its vacuum step lies 0.26 ± 0.05 V from that of the stack with no layer, for an unknown cause. So the zero of these shifts is unsure by about that much, and those from the blank were mostly more negative than the measured ones.", "threshold_shift_of_all_cells_V": {"mean": -0.603, "standard_error": 0.077, "cells": 122, "mean_from_the_stack_with_no_layer": -0.338}, "r2SCAN": {"vacuum_step_hafnia_less_silica_eV": -2.233, "slab_gap_eV": 1.194, "highest_filled_state_shares": {"O": 0.93, "Si": 0.04, "Hf": 0.0, "Li": 0.03, "U": 0.0}, "lowest_empty_state_shares": {"O": 0.08, "Si": 0.0, "Hf": 0.0, "Li": 0.0, "U": 0.91}, "threshold_shift_V": 0.327, "largest_force_left_eV_per_angstrom": 0.199, "dopants": {"Li": {"effective_coordination_number": 2.93, "oxygen_bond_angstrom": 2.006, "share_of_its_oxygens_on_Si": 0.6, "share_of_its_oxygens_on_Hf": 0.3}, "U": {"effective_coordination_number": 3.67, "oxygen_bond_angstrom": 1.944, "share_of_its_oxygens_on_Si": 0.2, "share_of_its_oxygens_on_Hf": 0.4}}, "Si_O_Si_bridges": 42, "oxygens_on_one_Si": 12, "O_O_bonds": 0}, "structure_from_the_learned_potentials": {"cell_angstrom": [10.5, 10.5, 29.0], "elements": "O O O O O Si O Si O O O O Si O Si O Si O Si O O O O Si O Si Si Si O Si O O O Si O Si Si O Si Si O O Si O O Si O Si O O O O O O O Si Si O O O O Si O O O O O O Si O O Si O Hf O O O O Hf Hf O O Hf O O Hf O O Hf O Hf O O O O O Hf O Hf O O O O O O O Hf O O O Hf Hf Hf O O Hf O Hf Hf O O O Hf Hf Hf O O O O O O Hf Hf Hf O O Hf O O O O O O Hf O O O O Li Li U O O Li O U O O O Li O U O O O U", "tags": "0001011101010110011000000001011011100000001011011100110001011111101111011222212112112211212122221211222212212112211212122211112221121112111112121111111111111111111111", "positions_angstrom": [[1.98, 3.914, 7.963], [7.871, 2.614, 8.081], [5.545, 5.747, 6.585], [4.444, 9.772, 12.659], [4.013, 0.08, 6.005], [0.874, 0.718, 12.202], [3.872, 5.344, 10.362], [8.336, 1.493, 12.901], [9.98, 6.447, 5.203], [7.564, 0.246, 12.111], [4.756, 4.007, 8.353], [9.173, 5.907, 15.719], [0.583, 4.335, 8.693], [7.138, 9.828, 9.573], [4.045, 8.781, 11.461], [0.914, 9.46, 8.943], [7.845, 2.907, 6.466], [2.15, 1.335, 12.976], [2.034, 10.483, 9.553], [8.814, 4.104, 5.945], [8.344, 1.584, 5.631], [6.611, 7.559, 8.262], [1.002, 4.284, 5.549], [5.262, 9.753, 6.621], [1.362, 9.98, 6.429], [8.335, 0.04, 6.153], [10.143, 5.045, 6.044], [8.188, 10.365, 10.632], [5.351, 8.254, 5.998], [10.451, 2.064, 16.38], [9.948, 1.41, 12.653], [2.798, 0.661, 8.257], [8.483, 3.979, 10.348], [10.172, 8.513, 12.009], [0.736, 9.63, 12.512], [9.176, 7.733, 5.842], [5.084, 4.227, 6.783], [10.095, 8.07, 7.138], [2.203, 3.553, 6.375], [0.196, 9.522, 7.494], [6.27, 3.27, 6.215], [4.989, 9.603, 8.208], [3.48, 5.789, 11.855], [9.394, 0.018, 7.408], [8.729, 1.297, 10.149], [4.546, 3.881, 9.976], [2.123, 1.965, 6.07], [0.535, 5.676, 11.64], [9.304, 9.24, 10.838], [7.329, 5.493, 12.379], [6.756, 10.362, 6.492], [8.835, 9.25, 5.224], [5.3, 8.3, 10.529], [3.4, 7.396, 11.983], [10.26, 2.956, 8.866], [2.582, 0.539, 6.657], [6.294, 7.138, 6.715], [3.096, 9.675, 10.467], [7.734, 7.048, 6.034], [3.639, 0.461, 16.928], [6.012, 3.872, 10.674], [7.344, 4.149, 11.514], [9.802, 3.236, 15.517], [1.988, 5.206, 12.271], [1.214, 0.942, 10.6], [10.331, 5.324, 7.646], [3.37, 3.303, 15.194], [0.645, 5.002, 10.156], [8.784, 2.713, 9.393], [3.402, 0.137, 19.365], [3.7, 4.014, 5.967], [5.999, 8.77, 9.166], [0.224, 2.466, 18.028], [1.924, 7.361, 22.269], [5.422, 0.678, 23.797], [0.174, 0.991, 21.97], [5.421, 3.485, 23.735], [2.182, 5.049, 19.468], [8.925, 2.11, 22.264], [5.182, 1.094, 18.308], [0.483, 7.276, 11.367], [1.922, 0.678, 23.792], [3.825, 3.807, 19.738], [6.369, 4.072, 15.014], [5.426, 8.738, 23.743], [5.425, 7.362, 22.273], [9.191, 8.014, 13.187], [2.321, 9.398, 14.991], [3.675, 10.026, 23.368], [3.668, 2.66, 18.14], [0.176, 10.028, 23.366], [7.683, 4.219, 17.523], [3.674, 0.992, 21.977], [8.925, 5.925, 23.794], [5.42, 5.924, 23.796], [7.178, 8.77, 21.791], [2.137, 1.23, 18.175], [0.174, 6.244, 21.974], [9.142, 1.021, 18.719], [5.392, 7.575, 20.201], [1.923, 5.924, 23.79], [3.674, 6.245, 21.974], [1.92, 3.485, 23.729], [7.174, 6.246, 21.981], [7.239, 1.793, 18.551], [3.668, 3.514, 21.779], [0.172, 4.774, 23.359], [7.7, 2.915, 12.527], [0.174, 8.765, 21.788], [7.415, 7.396, 17.879], [0.272, 3.866, 19.602], [3.67, 4.775, 23.36], [5.423, 2.11, 22.267], [9.146, 2.382, 20.163], [1.358, 1.357, 16.143], [7.175, 10.028, 23.372], [4.71, 1.354, 14.137], [1.923, 2.11, 22.261], [7.151, 8.395, 19.597], [1.927, 8.736, 23.738], [8.923, 3.486, 23.733], [0.169, 3.516, 21.776], [8.903, 5.944, 17.694], [1.826, 6.44, 17.989], [0.008, 8.691, 19.638], [3.513, 7.726, 17.852], [7.172, 3.519, 21.781], [7.174, 0.995, 21.983], [8.926, 8.737, 23.746], [9.124, 1.124, 16.689], [1.91, 7.849, 20.001], [7.172, 4.775, 23.365], [7.206, 3.646, 19.568], [3.817, 8.718, 19.57], [8.93, 7.466, 20.186], [8.929, 0.679, 23.794], [8.462, 6.305, 13.832], [1.859, 2.448, 20.063], [5.55, 4.731, 19.527], [5.736, 9.634, 18.681], [7.825, 1.253, 14.412], [3.683, 8.768, 21.787], [5.396, 9.378, 15.546], [8.925, 7.364, 22.274], [8.892, 4.837, 19.628], [5.323, 2.217, 20.129], [2.209, 5.63, 16.234], [5.26, 5.865, 16.819], [3.981, 1.136, 11.71], [6.183, 10.136, 13.556], [3.396, 0.277, 14.723], [0.228, 5.026, 17.884], [4.337, 4.971, 12.951], [2.556, 3.124, 12.053], [5.897, 1.782, 16.493], [3.95, 4.995, 15.051], [0.074, 7.528, 18.006], [4.142, 6.853, 14.789], [3.719, 2.687, 10.64], [0.343, 4.89, 15.739], [8.623, 9.818, 19.481], [5.551, 7.667, 16.332], [9.969, 5.313, 12.776], [0.543, 10.471, 18.825], [6.898, 7.205, 14.921], [7.47, 2.775, 15.881]]}, "structure_after_r2SCAN": {"cell_angstrom": [10.5, 10.5, 29.0], "elements": "O O O O O Si O Si O O O O Si O Si O Si O Si O O O O Si O Si Si Si O Si O O O Si O Si Si O Si Si O O Si O O Si O Si O O O O O O O Si Si O O O O Si O O O O O O Si O O Si O Hf O O O O Hf Hf O O Hf O O Hf O O Hf O Hf O O O O O Hf O Hf O O O O O O O Hf O O O Hf Hf Hf O O Hf O Hf Hf O O O Hf Hf Hf O O O O O O Hf Hf Hf O O Hf O O O O O O Hf O O O O Li Li U O O Li O U O O O Li O U O O O U", "tags": "0001011101010110011000000001011011100000001011011100110001011111101111011222212112112211212122221211222212212112211212122211112221121112111112121111111111111111111111", "positions_angstrom": [[1.98, 3.914, 7.963], [7.871, 2.614, 8.081], [5.545, 5.747, 6.585], [4.569, 9.822, 12.592], [4.013, 0.08, 6.005], [0.96, 0.752, 12.176], [3.92, 5.46, 10.306], [8.465, 1.612, 12.849], [9.98, 6.447, 5.203], [7.713, 0.279, 12.186], [4.756, 4.007, 8.353], [9.662, 6.174, 15.611], [0.583, 4.335, 8.693], [7.116, 9.841, 9.654], [4.079, 8.824, 11.429], [0.914, 9.46, 8.943], [7.845, 2.907, 6.466], [2.26, 1.353, 12.931], [2.035, 10.485, 9.536], [8.814, 4.104, 5.945], [8.344, 1.584, 5.631], [6.611, 7.559, 8.262], [1.002, 4.284, 5.549], [5.262, 9.753, 6.621], [1.362, 9.98, 6.429], [8.335, 0.04, 6.153], [10.143, 5.045, 6.044], [8.226, 10.39, 10.648], [5.351, 8.254, 5.998], [11.066, 2.323, 16.18], [10.075, 1.526, 12.607], [2.798, 0.661, 8.257], [8.478, 4.059, 10.245], [10.23, 8.538, 11.959], [0.771, 9.671, 12.501], [9.176, 7.733, 5.842], [5.084, 4.227, 6.783], [10.095, 8.07, 7.138], [2.203, 3.553, 6.375], [0.196, 9.522, 7.494], [6.27, 3.27, 6.215], [4.989, 9.603, 8.208], [3.537, 5.889, 11.8], [9.394, 0.018, 7.408], [8.717, 1.336, 10.163], [4.545, 3.961, 9.963], [2.123, 1.965, 6.07], [0.632, 5.711, 11.594], [9.36, 9.275, 10.793], [7.44, 5.596, 12.252], [6.756, 10.362, 6.492], [8.835, 9.25, 5.224], [5.291, 8.268, 10.501], [3.392, 7.482, 11.998], [10.26, 2.956, 8.866], [2.582, 0.539, 6.657], [6.294, 7.138, 6.715], [3.114, 9.716, 10.466], [7.734, 7.048, 6.034], [4.223, 0.75, 16.772], [6.0, 3.927, 10.677], [7.372, 4.228, 11.428], [10.378, 3.496, 15.35], [2.084, 5.254, 12.232], [1.245, 0.969, 10.572], [10.331, 5.324, 7.646], [3.688, 3.58, 15.051], [0.701, 5.006, 10.142], [8.782, 2.737, 9.375], [4.008, 0.466, 19.204], [3.7, 4.014, 5.967], [6.01, 8.775, 9.161], [0.816, 2.767, 17.818], [2.531, 7.644, 22.053], [6.028, 0.961, 23.58], [0.78, 1.275, 21.754], [6.027, 3.768, 23.518], [2.797, 5.351, 19.266], [9.531, 2.394, 22.048], [5.752, 1.426, 18.026], [0.563, 7.308, 11.315], [2.528, 0.962, 23.576], [4.428, 4.132, 19.542], [7.453, 4.526, 14.749], [6.032, 9.022, 23.527], [6.031, 7.645, 22.057], [9.256, 7.993, 13.103], [2.651, 9.52, 15.046], [4.281, 10.31, 23.152], [4.229, 2.977, 17.967], [0.782, 10.312, 23.15], [8.245, 4.551, 17.396], [4.28, 1.276, 21.76], [9.531, 6.209, 23.578], [6.026, 6.208, 23.58], [7.784, 9.053, 21.575], [2.732, 1.532, 18.016], [0.78, 6.528, 21.758], [9.771, 1.278, 18.493], [5.979, 7.892, 19.988], [2.529, 6.208, 23.574], [4.28, 6.528, 21.758], [2.527, 3.769, 23.513], [7.78, 6.529, 21.765], [7.87, 2.078, 18.136], [4.274, 3.798, 21.563], [0.778, 5.058, 23.143], [7.748, 2.954, 12.385], [0.78, 9.049, 21.572], [7.935, 7.675, 17.693], [0.852, 4.161, 19.409], [4.276, 5.058, 23.144], [6.029, 2.394, 22.051], [9.696, 2.629, 19.941], [1.972, 1.62, 15.973], [7.782, 10.311, 23.156], [4.939, 1.5, 13.948], [2.529, 2.393, 22.044], [7.73, 8.711, 19.375], [2.533, 9.02, 23.522], [9.529, 3.77, 23.517], [0.775, 3.799, 21.56], [9.482, 6.289, 17.54], [2.382, 6.738, 17.792], [0.601, 8.981, 19.432], [4.084, 8.045, 17.657], [7.778, 3.802, 21.565], [7.78, 1.279, 21.767], [9.532, 9.021, 23.53], [9.804, 1.318, 16.469], [2.506, 8.143, 19.789], [7.778, 5.059, 23.149], [7.788, 3.914, 19.37], [4.41, 9.052, 19.385], [9.523, 7.751, 19.953], [9.535, 0.962, 23.578], [8.62, 6.233, 13.773], [2.444, 2.74, 19.871], [6.16, 5.033, 19.39], [6.31, 9.949, 18.456], [8.11, 1.541, 14.433], [4.289, 9.052, 21.57], [5.765, 9.581, 15.327], [9.531, 7.648, 22.058], [9.474, 5.095, 19.485], [5.993, 2.503, 19.875], [2.716, 5.915, 16.044], [5.682, 6.023, 16.689], [4.019, 1.248, 11.602], [6.368, 10.018, 13.401], [3.702, 0.376, 14.599], [0.8, 5.347, 17.753], [4.477, 5.138, 12.883], [2.542, 3.2, 12.066], [6.275, 2.504, 16.303], [4.461, 5.189, 14.972], [0.661, 7.854, 17.788], [4.683, 7.048, 14.664], [3.682, 2.812, 10.647], [0.82, 5.237, 15.402], [9.22, 10.107, 19.275], [5.974, 7.909, 16.246], [10.102, 5.288, 12.743], [1.148, 10.766, 18.654], [7.295, 7.432, 14.907], [8.099, 3.068, 15.859]]}, "run_times": ["melt and quench of 2 cells with the learned potential PET-MAD, 64 runs (166 atoms): 2,204 to 5,526 s each on 4 vCPUs (AMD EPYC, Intel Xeon).", "r²SCAN relaxation, 127 runs (166 atoms): 460 to 5,782 s each on 16 vCPUs (AMD EPYC, Intel Xeon).", "HSE06 single point, 4 runs (166 atoms): 668 to 1,312 s each on 16 vCPUs (AMD EPYC, Intel Xeon)."]}